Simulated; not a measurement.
{"formula": "Ce3Pm2HoN6", "space_group": "C2/m", "property": "magnetic ground state among collinear orders", "method": {"name": "r²SCAN", "program": "our DFT code", "known_error": "On compounds of Ce, Yb and the actinides in our tests, it told rightly whether a magnet has a net moment or is an antiferromagnet in 29 of 41, and gave moments to 30 of 43 that have no magnetic order. Its competing phases and elements may have used any of our builds. Put on one zero, their energies agreed within 0.13 meV per atom in nine of ten, but about one magnetic run in fifty ended in another state."}, "notes": ["The moments are spins alone, and a site's is that within a sphere whose radius is about 0.4 of its atom's shortest bond.", "A label such as Ce1 counts that element's sites, in the structure's order.", "Pm and Ho are calculated as trivalent, with their 4f electrons held in the core, so those moments and levels are left out. Their PAW files are pslibrary's, regenerated with an added f projector that was set by agreement with VASP.", "r²SCAN leaves the 4f electron of trivalent Ce at the Fermi level, which can make an insulator a metal. A partly filled 4f shell has several states in r²SCAN, and a calculation can end in one that is up to 0.1 eV per atom above the lowest.", "r²SCAN can give a metal moments that are too large, or that the real one lacks, and can choose the wrong order.", "The moment on Ce is the spin alone, without the orbital moment, which opposes the spin and is usually larger."], "caution": "Some of these results are doubtful; see the notes after them.", "values": {"magnetic_order_without_the_4f_moments_of_Pm_and_Ho": "antiferromagnetic", "kind_of_order_is_decided_in_this_method": false, "net_moment_without_the_4f_moments_of_Pm_and_Ho_μB_per_formula_unit": 0.0, "site_moments_without_the_4f_moments_of_Pm_and_Ho_μB": {"Ce1": [0.49, -0.49], "Ce2": [0.49, -0.49]}, "list_of_orders": [{"order": "the ground state's order (spins opposed in none of the Ce2–Ce2 pairs at 3.55 Å, none of the Ce1–Ce2 pairs at 3.57 Å, none of the Ce2–Ce2 pairs at 3.57 Å and all of the Ce1–Ce2 pairs at 6.17 Å)", "energy_meV_per_magnetic_atom": -3.8}, {"order": "parallel spins", "energy_meV_per_magnetic_atom": 0}, {"order": "spins opposed in none of the Ce2–Ce2 pairs at 3.55 Å, 1/3 of the Ce1–Ce2 pairs at 3.57 Å, half of the Ce2–Ce2 pairs at 3.57 Å and none of the Ce1–Ce2 pairs at 6.17 Å", "energy_meV_per_magnetic_atom": 6.9}, {"order": "spins opposed in all of the Ce2–Ce2 pairs at 3.55 Å, 1/3 of the Ce1–Ce2 pairs at 3.57 Å, half of the Ce2–Ce2 pairs at 3.57 Å and half of the Ce1–Ce2 pairs at 6.17 Å", "energy_meV_per_magnetic_atom": 10.4}]}, "structure": {"cell": {"a": 6.176, "b": 10.697, "c": 6.175, "beta": 109.44}, "sites": [["Ce", "2a", 0, 0, 0], ["Ce", "4g", 0, 0.3341, 0], ["Pm", "4h", 0, 0.1668, 0.5], ["Ho", "2d", 0, 0.5, 0.5], ["N", "4i", 0.2606, 0, 0.7535], ["N", "8j", 0.2458, 0.3382, 0.7521]], "relaxed_in": "r²SCAN", "starting_structure": "a calculated one from the Alexandria database"}, "ground_state": {"method": "r²SCAN", "program": "our DFT code", "energy_above_hull_meV_per_atom": 13}, "notes_on_the_results": {"notes": ["By their coarse meshes of k-points, the list's energies can be several meV off.", "The magnetic order is undecided, since the lowest states are too close to rank with confidence. One of them has a net moment of 1.9 μB per formula unit, and the values are for another. Spins are parallel out to 3.57 Å, and opposed in all of the Ce1–Ce2 pairs at 6.17 Å and in 1/4 of the Ce1–Ce1 pairs at 6.18 Å. The spins form alternating (001) layers, 5.8 Å apart.", "This is the lowest state found from 16 collinear starts. The list's distances and energies, per Ce, are from rougher runs with fewer k-points, on the structure relaxed from parallel spins. With the full k-points, and relaxed only where that promised a gain, this state lies 3.6 meV per Ce below parallel spins. Relaxing this order promised next to no gain, so its structure is the one to which the parallel start relaxed. The list leaves out further states, from +10.4 up."]}}